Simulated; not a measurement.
{"formula": "CuAsF6", "space_group": "C2/m", "property": "refractive index and optical absorption", "method": {"name": "r²SCAN by independent particles, moved to HSE06's gap, without excitons, local fields, phonons or spin–orbit coupling", "program": "dft"}, "notes": ["Optical spectrum by independent particles, in the DFT code with r²SCAN, without excitons, local fields, phonons or spin–orbit coupling. Every transition is moved up by 1.25 eV, which makes the least direct gap 1.32 eV, as in HSE06. That is also its band gap.", "The remaining notes are on the crystal's structure and ground state.", "r²SCAN puts Cu's and Ag's filled d levels too high, so such a compound's gap is typically 1 to 2 eV too narrow, and can close."], "caution": "Some of these results are doubtful; see the notes after them.", "structure": {"cell": {"a": 9.121, "b": 5.528, "c": 5.29, "beta": 124.75}, "sites": [["Cu", "2a", 0, 0, 0], ["As", "2d", 0, 0.5, 0.5], ["F", "4i", 0.2744, 0, 0.3806], ["F", "8j", 0.051, 0.2734, 0.7756]], "relaxed_in": "r²SCAN", "starting_structure": "a calculated one, made by putting other elements into a structure from the Materials Project or the Crystallography Open Database and relaxing it with the learned potential PET-OMat"}, "values": {"refractive_index_at_589_nm": null, "onset_of_direct_absorption_at_1_per_μm_eV": null}, "ground_state": {"method": "r²SCAN", "program": "dft", "energy_above_hull_meV_per_atom": 98, "magnetic_order": "none"}, "notes_on_the_results": {"notes": ["The unshifted direct gap is under 0.15 eV. The dipoles grow as one over that gap, and a shift doesn't shrink them, so the absorption near the edge can be far too high. So none of the figures in these notes is given as a value.", "The transition across r²SCAN's least direct gap, at Γ, is forbidden or nearly so: its Kane energy 2|p|²/m is under 0.01 eV. No transition at that point up to 3.0 eV higher has a mean Kane energy of 1 eV. But absorption is strong just above that gap, from transitions at other k-points, so this one doesn't describe the edge, which is given no Kane energy.", "Averaged over polarisations, absorption reaches 1 per μm (10⁴ cm⁻¹) at 1.32 eV, which is 0.01 eV above the band gap of 1.32 eV, and 10 per μm at 1.39 eV. At 589 nm (2.10 eV) it is 15 per μm.", "The polarisations' onsets lie close together: their spread, from where one reaches 1 per μm to where all do, is 0.07 eV.", "Up to 8 eV, the mean ε₂, smoothed by 0.1 eV, has peaks of 4.0 at 1.5 eV, 5.4 at 2.9 eV and 0.60 at 6.4 eV.", "With the ions held, the mean permittivity is 4.43 in the static limit, for a long-wave index of 2.10 and a birefringence of 0.379. At 589 nm the mean refractive index is 2.07 (2.03 at 5° from c, 2.11 along b and 2.09 nearly perpendicular to the bc plane), with a birefringence of 0.077. That photon's energy lies above the direct gap, so the index there is the real part of a complex one, and can change fast with the wavelength. The mean index rises by 0.0462 from 656 to 486 nm, for an Abbe number of 23.2, which doesn't count, since the crystal absorbs at or near those wavelengths.", "Sunlight (AM1.5G) offers 35.5 mA/cm² above the band gap of 1.32 eV, of which a film 500 nm thick on a mirror, with no reflection at its front, absorbs 35.4. With only the radiative loss of a perfect absorber with that gap, the film's efficiency would be 33.2%.", "The shift exceeds the gap that it corrects, so the strength of the absorption near the edge is uncertain."], "on_the_method": {"known_error": "Our tests don't cover a spectrum that fails its checks."}}, "run_times": {"this_property": ["HSE06 single point with band energies (8 atoms, 5×5×5 k-mesh, bands at 6 k-points): 17 s on 16 vCPUs (AMD EPYC).", "r²SCAN single point with independent-particle optics (8 atoms, 8×8×8 k-mesh, 63 bands, k·p interpolation between the k-points): 48 s on 4 vCPUs (AMD EPYC).", "r²SCAN single point with independent-particle optics (8 atoms, 8×8×8 k-mesh, 1 k-point for the optics, 10 empty bands): 25 s on 4 vCPUs (AMD EPYC).", "Together these used 9.4 vCPU-minutes."]}}